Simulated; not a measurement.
{"formula": "RbPu2Br6", "space_group": "P-31m", "property": "magnetic ground state among collinear orders", "method": {"name": "r²SCAN+rVV10", "program": "dft", "known_error": "On compounds of Ce, Yb and the actinides in our tests, it told rightly whether a magnet has a net moment or is an antiferromagnet in 29 of 41, and gave moments to 30 of 43 that have no magnetic order."}, "notes": ["The moments are spins alone, and a site's is that within a sphere whose radius is about 0.4 of its atom's shortest bond.", "The values with spin–orbit coupling rest on a further run, with no atom moved and the spins started along c. All the others leave it out. A small change in an actinide's spin doesn't show that the coupling matters little.", "A partly filled 5f shell has several states in r²SCAN, and a calculation can end in one that is up to 0.1 eV per atom above the lowest, with another gap and another ranking of the magnetic orders. In our tests, r²SCAN put plutonium's dihalides, Pu₂Cl₅ and Pu₂Br₅ 50 to 150 meV per atom below mixtures of the metal and the trihalide. That is doubtful, since a study of the phase diagram of Pu and PuCl₃ found no lower chloride (Los Alamos report LADC-5728).", "The moments on plutonium are the spins alone, without the orbital moment, which opposes the spin and is usually as large or larger. The real moments on plutonium, and their order, may be quite different, or they may vanish. With five 5f electrons plutonium's real moment is about 1 μB at most, and with six it is zero, so a larger spin here doesn't mean a larger real moment.", "r²SCAN puts the filled 5f levels of plutonium too high and the empty ones too low, so the real gap may be much wider than r²SCAN's, as it was by 1.5 to 2 eV in our tests of three dioxides."], "caution": "Some of these results are doubtful; see the notes after them.", "values": {"magnetic_order": "antiferromagnetic", "kind_of_order_is_decided_in_this_method": false, "net_moment_μB_per_formula_unit": 0.0, "site_moments_μB": {"Pu": [5.18, -5.18]}, "with_spin_orbit": {"sizes_of_spin_moments_μB": {"Pu": 5.01}}, "without_it_on_the_same_k_points": {"sizes_of_spin_moments_μB": {"Pu": 5.18}}, "list_of_orders": [{"order": "spins opposed in 2/3 of the Pu–Pu pairs at 4.36 Å and none at 7.13 Å", "energy_meV_per_magnetic_atom": -52}, {"order": "the ground state's order (spins opposed in 2/3 of the Pu–Pu pairs at 4.36 Å and all at 7.13 Å)", "energy_meV_per_magnetic_atom": -52}, {"order": "spins opposed in 1/3 of the Pu–Pu pairs at 4.36 Å and all at 7.13 Å", "energy_meV_per_magnetic_atom": -17.8}, {"order": "spins opposed in 1/3 of the Pu–Pu pairs at 4.36 Å and none at 7.13 Å", "energy_meV_per_magnetic_atom": -17.8}, {"order": "parallel spins", "energy_meV_per_magnetic_atom": 0}, {"order": "spins opposed in all of the Pu–Pu pairs at 4.36 Å and none at 7.13 Å", "energy_meV_per_magnetic_atom": 80}]}, "structure": {"cell": {"a": 7.62, "c": 7.018}, "sites": [["Rb", "1a", 0, 0, 0], ["Pu", "2d", "1/3", "2/3", 0.5], ["Br", "6k", 0.3748, 0, 0.2578]], "relaxed_in": "r²SCAN+rVV10", "starting_structure": "a calculated one from the Alexandria database"}, "ground_state": {"method": "r²SCAN+rVV10", "program": "dft", "energy_above_hull_meV_per_atom": 28}, "notes_on_the_results": {"notes": ["By their coarse meshes of k-points, the list's energies can be several meV off.", "The magnetic order is undecided, since the states that were compared may fill their orbitals differently. The values are for the one that ends lowest. Spins are opposed in 2/3 of the Pu–Pu pairs at 4.40 Å. The spins form (101) layers 1.6 to 3.2 Å apart, two up and two down.", "This is the lowest state found from 12 collinear starts. The list's distances and energies, per Pu, are from rougher runs with fewer k-points, on the structure to which parallel spins first relaxed. With the two compared states relaxed and with the full k-points, this state lies 22 meV per Pu below parallel spins. The order that is lowest in the list has no final run to set against this one, so the pattern of the opposed spins is in doubt. The list leaves out further states, from +0.2 up.", "The starting structure's symmetry leaves electrons in a partly filled degenerate level, which this order's lower symmetry splits. Parallel spins weren't found with it split alike, so the difference between the two isn't a coupling of spins alone.", "Spin–orbit coupling, which the search of orders leaves out, splits an f shell's levels by itself, so the real crystal may gain nothing by distorting.", "In its magnetic order, a distortion strains the crystal by up to 2.3% and shifts atoms by up to 0.07 Å, which is averaged out in the structure that is given. Before that averaging, Pu has 6 Br (4 at 2.93 and 2 at 2.96 Å)."]}}